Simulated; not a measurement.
{"formula": "YAsS", "space_group": "I4/mmm", "property": "orbital make-up of the electronic states", "method": {"name": "r²SCAN, with Löwdin's projections of the states", "program": "our DFT code", "known_error": "In our tests on 61 crystals, our DFT code and VASP agreed within 0.05 eV on a centre and 1 point on a share nine times in ten, but another choice of orbitals often changes a share by 10 to 60% of itself, and typically moves a centre by 0.1 eV, or by 0.3 for an early metal's d and 0.7 for a metal's p."}, "notes": ["Our DFT code projects the states on free atoms' orbitals, made orthogonal by Löwdin's method, and our own script averages over energy, so counts and shares are approximate.", "A shell's centre is the mean energy of the middle 80% of its filled states, over all its element's atoms, and its marks are the means around their 10% and 90% points. Its count includes its share of the bonds, so a formally empty shell has one too.", "Energies are from the Fermi level, and states are counted down to −17 eV. A shell may have gaps between its marks, so its centre is a mean and needn't be a level. Weight in a distant band can pull a mark far out, and the centre too.", "Densities of states are of both spins, and are converged to about 5%, except beside narrow peaks and in dips. Those at the Fermi level are averaged over about 0.1 eV, so beside a steep edge they take in its tail.", "The rest of the states lies in shells that aren't named, such as most elements' outer s, or in no orbital, as between the atoms. Most metals' empty p shells aren't projected on, so their neighbours' counts and shares take in part of that weight.", "The d shell of Y is wide enough to take in part of the neighbours' states, so its weight in the filled states and at the Fermi level can be too high."], "caution": "Some of these results are doubtful; see the notes after them.", "values": {"filled_shells": {"Y 4d": {"electrons_per_atom": 1.9, "centre_eV": null, "lower_mark_eV": null, "upper_mark_eV": -1.1}, "As 4s": {"electrons_per_atom": 1.7, "centre_eV": -10.6, "lower_mark_eV": -13.3, "upper_mark_eV": -4.8}, "As 4p": {"electrons_per_atom": 3.4, "centre_eV": null, "lower_mark_eV": null, "upper_mark_eV": -0.8}, "S 3p": {"electrons_per_atom": 4.7, "centre_eV": -3.09, "lower_mark_eV": -4.7, "upper_mark_eV": -1.6}}, "states_at_the_fermi_level_per_eV_per_atom": 0.083, "mean_states_per_eV_per_atom_in_ranges_from_the_fermi_level": {"−1.5 to 0 eV": 0.34, "−0.3 to 0 eV": 0.093, "0 to 0.3 eV": 0.043, "0 to 1.5 eV": 0.11}, "shares_at_the_fermi_level_percent": {"As 4p": 75, "As 4s": 11, "Y 4d": 7, "S 3p": 4, "the rest": 3}, "states_at_the_fermi_level_per_eV_per_atom_of_its_element": {"Y 4d": 0.017, "As 4s": 0.027, "As 4p": 0.19, "S 3p": 0.01}}, "structure": {"cell": {"a": 3.82, "c": 17.083}, "sites": [["Y", "4e", 0, 0, 0.1461], ["As", "4c", 0, 0.5, 0], ["S", "4e", 0, 0, 0.3127]], "relaxed_in": "r²SCAN", "starting_structure": "a calculated one from the Alexandria database"}, "ground_state": {"method": "r²SCAN", "program": "our DFT code", "energy_above_hull_meV_per_atom": 33, "magnetic_order": "none"}, "notes_on_the_results": {"notes": ["Part of Y 4d lies far down, among the s bands, which pull its lower mark down to −12.0 eV, and can pull its centre too, which comes out at −3.90 eV, so neither is given as a value.", "Part of As 4p lies far down, among the s bands, which pull its lower mark down to −7.7 eV, and can pull its centre too, which comes out at −3.04 eV, so neither is given as a value.", "Averaged over about 0.1 eV, the curve that gives the ranges' means has 0.020 at its own Fermi level, so the figures at the Fermi level depend much on how the states are smeared and sampled.", "Within 1.5 eV of the Fermi level the density of states, per eV and atom and averaged over about 0.1 eV, is highest (0.62) at the lower end of that range. Within 1.5 eV of the Fermi level it is lowest (0.020) at the Fermi level.", "The remaining notes are on the crystal's structure and ground state.", "The crystal lies 33 meV per atom above another structure of this formula, one built by analogy with a form of GdAsS, in space group Pnma."]}, "run_times": {"this_property": ["Our DFT code, r²SCAN single point with density of states (6 atoms, 10×10×10 k-mesh, 18×18×18 k-mesh for the density of states): 17 s on 16 vCPUs (AMD EPYC)."]}}